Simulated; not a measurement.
{"formula": "BaSrZnN2", "space_group": "I4mm", "property": "refractive index and optical absorption", "method": {"name": "r²SCAN by independent particles, moved to HSE06's gap, without excitons, local fields, phonons or spin–orbit coupling", "program": "dft", "known_error": "In our tests on 54 crystals with direct gaps over 1.2 eV, it missed the refractive index measured below the gap by 3% on average, while Abbe numbers were about a quarter too high, and absorption near the edge was often only half the measured."}, "notes": ["The onsets share the error of HSE06's gap. In our tests on 150 semiconductors to which it gave 1 to 4 eV, HSE06 missed the measured gap by 0.3 eV on average, and was up to about 1 eV too narrow in ionic ones.", "Coordinates of k are in the reciprocal axes of the conventional cell."], "caution": "Some of these results are doubtful; see the notes after them.", "structure": {"cell": {"a": 4.03, "c": 12.841}, "sites": [["Ba", "2a", 0, 0, 0], ["Sr", "2a", 0, 0, 0.3144], ["Zn", "2a", 0, 0, 0.6547], ["N", "2a", 0, 0, 0.5131], ["N", "2a", 0, 0, 0.7963]], "relaxed_in": "r²SCAN", "starting_structure": "a calculated one from the Open Quantum Materials Database"}, "values": {"refractive_index_at_long_wavelengths": 2.42, "electronic_permittivity": 5.94, "refractive_index_at_589_nm": 2.66, "refractive_index_at_589_nm_by_polarisation": {"across c": 2.42, "along c": 3.15}, "birefringence_at_long_wavelengths": 0.584, "birefringence_at_589_nm": 0.734, "abbe_number": null, "onset_of_direct_absorption_at_1_per_μm_eV": 1.71, "onset_above_band_gap_eV": 0.17, "onset_of_direct_absorption_at_10_per_μm_eV": 2.51, "direct_absorption_at_589_nm_per_μm": 6.6, "efficiency_of_an_ideal_solar_cell_0.5_μm_thick_by_direct_absorption_percent": 25.4}, "ground_state": {"method": "r²SCAN", "program": "dft", "energy_above_hull_meV_per_atom": 33, "magnetic_order": "none"}, "notes_on_the_results": {"notes": ["Every transition is moved up by 0.53 eV, which makes the least direct gap 1.58 eV, as in HSE06. The band gap in HSE06 is 1.54 eV, and without phonons nothing is absorbed between the two.", "The transition across r²SCAN's least direct gap, at the zone-boundary point k = (0.5, 0.5, 0), is forbidden or nearly so: its Kane energy 2|p|²/m is under 0.01 eV. The first transition at that point whose mean Kane energy is 1 eV or more lies 2.83 eV higher.", "Some polarisation reaches 1 per μm at 1.69 eV, and at 1.82 eV all of them do, a spread of 0.14 eV. By axis, it is first reached at 1.82 eV across c and 1.69 eV along c.", "Up to 9 eV, the mean ε₂, smoothed, has peaks of 9.8 at 3.9 eV, 6.2 at 5.8 eV, 5.1 at 6.8 eV and 4.7 at 7.4 eV.", "Light of 589 nm lies above the direct gap, so the index there is the real part of a complex one, which we haven't tested and which can change fast with the wavelength. The mean index doesn't rise from 656 nm to 486, where it is 2.74 and 2.68, so it has no Abbe number.", "The mean indices, the absorption, its onsets and the efficiency are from n and k averaged over the three principal polarisations, whose permittivities are the eigenvalues of the complex tensor. The electronic permittivity is the mean of those eigenvalues in the static limit, and so needn't be the mean index squared. At 589 nm the three polarisations have indices of 2.42, 2.42 and 3.15, and coefficients 4πk/λ of 2.1, 2.1 and 16 per μm. Where the polarisations differ much, a real film or powder can be far from their mean, depending on its grains' size and orientation.", "Sunlight (AM1.5G) offers 27.7 mA/cm² above the band gap of 1.54 eV, of which a film 500 nm thick on a mirror, with no reflection at its front, absorbs 22.4. With only the radiative loss of a perfect absorber with that gap, a film's efficiency would be 25.4%.", "Spin–orbit coupling, which is left out, narrows the band gap by 0.05 eV, and may move the onsets by as much.", "The remaining notes are on the crystal's structure and ground state.", "At its size, the gap in r²SCAN is typically 20 to 40% too narrow, by our tests, and can be under half the real one."]}, "run_times": {"this_property": ["HSE06 single point with band energies (5 atoms, 147 k-points, bands at 5 k-points): 18 s on 16 vCPUs (AMD EPYC).", "r²SCAN single point with independent-particle optics, 2 runs (5 atoms, 288 k-points): 12 s (1 k-point for the optics, 18 empty bands) and 1.9 min (31 empty bands) on 4 vCPUs (AMD EPYC).", "Together these used 13 vCPU-minutes."]}}